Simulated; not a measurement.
{"formula": "Tl2HfBr2Cl4", "space_group": "C2/m", "property": "relaxed structure and formation energy", "method": {"name": "r²SCAN+rVV10", "program": "our DFT code"}, "notes": ["A learned potential took the relaxation's first steps, and DFT finished it. No distortion of lower symmetry was looked for, except any that an order of spins or orbitals brings, so the crystal may be unstable against one.", "The values with spin–orbit coupling rest on a further run, with no atom moved. All the others leave it out. In our tests on six compounds, our DFT code and VASP differed by 0.01 eV per atom on average in the coupling's effect on the formation energy.", "The hull is built from a list of measured and predicted phases of these elements, in the same method. Most of those were relaxed by a learned potential and then loosely by DFT, which in a few left the potential's cell as it was.", "In our tests the cohesive energies of 22 transition metals missed by 0.4 eV per atom on average, and a compound carries its elements' errors in proportion.", "Without spin–orbit coupling, which lowers free atoms of Tl, Pb, Bi and Po, the cohesive energy is too high.", "The formation energy is relative to hcp Tl, hcp Hf, solid Br₂ and Cl₂ molecules.", "Our list of phases has no other structure of this formula, so none was compared.", "The gap of a halide in r²SCAN+rVV10 is typically 25 to 35% too narrow, by our tests."], "structure": {"cell": {"a": 12.6, "b": 7.009, "c": 7.064, "beta": 124.54}, "sites": [["Tl", "4i", 0.2475, 0, 0.7689], ["Hf", "2a", 0, 0, 0], ["Br", "4i", 0.2508, 0, 0.2951], ["Cl", "8j", 0.0201, 0.2452, 0.7773]], "relaxed_in": "r²SCAN+rVV10", "before_relaxation": {"source": "a calculated one from the Alexandria database", "space_group": "C2/m", "cell": {"a": 12.915, "b": 7.223, "c": 7.571, "beta": 124.16}, "sites": [["Tl", "4i", 0.2486, 0, 0.7694], ["Hf", "2a", 0, 0, 0], ["Br", "4i", 0.2396, 0, 0.3142], ["Cl", "8j", 0.0409, 0.2395, 0.8162]]}}, "values": {"formation_energy_eV_per_atom": -1.676, "energy_above_hull_meV_per_atom": 2, "cohesive_energy_eV_per_atom": 3.85, "band_gap_eV": 3.78, "gap_is_direct": false, "least_direct_gap_eV": 3.91, "density_g_per_cm3": 5.75, "volume_Å3_per_atom": 28.55, "magnetic_order": "none", "formation_energy_with_spin_orbit_eV_per_atom": -1.632, "band_gap_with_spin_orbit_eV": 3.68, "least_direct_gap_with_spin_orbit_eV": 3.82, "dimensions_of_bonding": 3, "is_polar": false, "nearest_neighbours_Å": {"Hf–Cl": 2.44, "Hf–Br": 2.62, "Tl–Br": 3.37}, "neighbours": {"Tl": "4 Br (1 at 3.37, 2 at 3.54 and 1 at 3.69 Å) [TlBr₄ square, angles 82 to 98°]", "Hf": "4 Cl at 2.44 Å and 2 Br at 2.62 Å [HfCl₄Br₂ octahedron]", "Br": "1 Hf at 2.62 Å and 4 Tl (1 at 3.37, 2 at 3.54 and 1 at 3.69 Å)", "Cl": "1 Hf at 2.44 Å"}, "shortest_distances_of_other_pairs_Å": {"Tl–Cl": 3.37}, "lowest_mixture_of_other_formulas": [{"formula": "Tl2HfCl6", "space_group": "P2_1/c", "share_of_atoms": 0.667, "formation_energy_eV_per_atom": -1.836, "structure_is_from": "Alexandria"}, {"formula": "Tl2HfBr6", "space_group": "P2_1/c", "share_of_atoms": 0.333, "formation_energy_eV_per_atom": -1.362, "structure_is_from": "OQMD"}], "energy_above_that_mixture_meV_per_atom": 2}, "notes_on_the_results": {"notes": ["Through its 4 Br, Tl shares edges with 4 Tl, and corners with 4 Tl (Tl–Br–Tl 165 to 179°) and 4 Hf. Through its 2 Br and 4 Cl, Hf shares corners with 8 Tl.", "No moments survive from a start with parallel spins.", "The band gap is indirect, from a point near k = (0.4, 0.47, −0.4) to Γ. The least direct gap lies at a point near k = (0.27, 0.28, −0.24). Here k is in the reciprocal axes of the conventional cell."], "on_the_method": {"known_error": "On compounds with a large volume per atom in our tests, it missed measured formation enthalpies by 0.06 eV per atom and volumes by 1.7% on average. Its competing phases and elements may have used any of our builds. Put on one zero, their energies agreed within 0.13 meV per atom in nine of ten, but about one magnetic run in fifty ended in another state."}}, "run_times": {"relaxation_and_ground_state": ["The learned potential PET-MAD, first guess at the structure, which DFT may not use (9 atoms): 10 s on 4 vCPUs (AMD EPYC).", "Our DFT code, r²SCAN+rVV10 single point, 2 runs (9 atoms): 12 s (3×3×3 k-mesh) and 15 s (36 k-points, spin-polarised) on 4 vCPUs (Intel Xeon).", "Our DFT code, r²SCAN+rVV10 relaxation, 2 runs (9 atoms): 7 s (144 k-points, 2 steps) and 11 s (36 k-points, 7 steps) on 16 vCPUs (Intel Xeon).", "Our DFT code, r²SCAN+rVV10 single point with band energies, 3 runs (9 atoms, 48 k-points): from 5 s (bands at 58 k-points) to 10 s (bands at 88 k-points) on 16 vCPUs (Intel Xeon), summing to 20 s.", "Our DFT code, r²SCAN+rVV10+SOC single point with band energies (9 atoms, 3×3×3 k-mesh, bands at 13 k-points): 16 s on 16 vCPUs (Intel Xeon).", "Together these used 17 vCPU-minutes."]}}